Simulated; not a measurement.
{"series": "dissociative adsorption, as the site changes (reaction: SiH₄(g) → SiH₃* + H*; crystal: Si; face: (001)-2×1 with rebonded SB steps; cover of the other sites: H)", "what_changes": "the site", "about": "These values are gathered from the members' own records, and the series may have further members that aren't given here. A pair of members is compared in the methods that have both. The methods disagree on it if two put it in opposite orders, each by more than any stated margin, and it's otherwise too close to tell if one is within that margin. Signs are counted likewise. A percentage is null where the mean size is within the margin. Agreement between methods doesn't show that they're right.", "quantities": [{"quantity": "the barrier from the lowest earlier minimum on the surface to the saddle, in eV", "methods_and_checks": [{"for": ["at the two atoms of the upper terrace's last dimer (bare Si and bare Si)"], "about": "Plane-wave PAW DFT on slabs in the DFT code, with no zero-point terms. A learned potential proposed the structures, r²SCAN+rVV10 converged them, and any other method is a single point on those. This sort of step missed our check against measurements. Against 3 measured activation energies of hydrides' and HCl's sticking on Si(001) and Ge(001), with zero-point terms added and the lowest of our mechanisms for each, r²SCAN+rVV10 was off by 0.33 eV on average (98% of their mean size), and too low in each. On the same structures the error was 0.26 eV (77%) in HSE06-D3(BJ), 0.21 eV (62%) in rev-vdW-DF2, 0.19 eV (57%) in RPBE. An apparent activation energy of sticking is only a rough measure of the saddle's energy from the gas. RPBE has no dispersion term, so can put a state that dispersion binds, as it does a large adsorbed molecule, far too high. The methods' agreement is therefore also counted without it. A value “on a cluster” is a hybrid's on the slab, corrected to the named method on a cluster that is cut from it, and so isn't independent of that hybrid's."}, {"for": ["at two neighbouring rebonded atoms at a step's foot (bare Si and bare Si)"], "about": "Plane-wave PAW DFT on slabs in the DFT code, with no zero-point terms. A learned potential proposed the structures, r²SCAN+rVV10 converged them, and any other method is a single point on those. This sort of step missed our check against measurements. Against 3 measured activation energies of hydrides' and HCl's sticking on Si(001) and Ge(001), with zero-point terms added and the lowest of our mechanisms for each, r²SCAN+rVV10 was off by 0.33 eV on average (98% of their mean size), and too low in each. On the same structures the error was 0.26 eV (77%) in HSE06-D3(BJ), 0.21 eV (62%) in rev-vdW-DF2, 0.19 eV (57%) in RPBE. An apparent activation energy of sticking is only a rough measure of the saddle's energy from the gas. RPBE has no dispersion term, so can put a state that dispersion binds, as it does a large adsorbed molecule, far too high. The methods' agreement is therefore also counted without it."}], "members": [{"member": "at the two atoms of the upper terrace's last dimer (bare Si and bare Si)", "r²SCAN+rVV10": 0.21, "CCSD(T) on a cluster": 0.48, "HSE06-D3(BJ)": 0.22, "rev-vdW-DF2": 0.27, "RPBE": 0.14, "ωB97M-V on a cluster": 0.3}, {"member": "at two neighbouring rebonded atoms at a step's foot (bare Si and bare Si)", "r²SCAN+rVV10": 0.12, "HSE06-D3(BJ)": 0.08, "rev-vdW-DF2": -0.06, "RPBE": -0.02}], "agreement": {"margin": 0.03, "all methods but CCSD(T) on a cluster and RPBE and ωB97M-V on a cluster": {"on_each_member's_sign": {"agree": 1, "disagree": 1}, "on_each_pair's_order": {"agree": 1, "disagree": 0}}, "all methods": {"on_each_member's_sign": {"agree": 1, "disagree": 1}, "on_each_pair's_order": {"agree": 1, "disagree": 0}}, "HSE06-D3(BJ) against r²SCAN+rVV10": {"on_each_member's_sign": {"agree": 2, "disagree": 0}, "on_each_pair's_order": {"agree": 1, "disagree": 0}, "mean_difference": -0.015, "mean_absolute_difference_as_percent_of_the_mean_size": 15.2, "mean_absolute_difference_in_changes_between_members_as_percent_of_their_mean_size": 55.6}, "rev-vdW-DF2 against r²SCAN+rVV10": {"on_each_member's_sign": {"agree": 1, "disagree": 1}, "on_each_pair's_order": {"agree": 1, "disagree": 0}, "mean_difference": -0.06, "mean_absolute_difference_as_percent_of_the_mean_size": 72.7, "mean_absolute_difference_in_changes_between_members_as_percent_of_their_mean_size": 266.7}, "RPBE against r²SCAN+rVV10": {"on_each_member's_sign": {"agree": 1, "disagree": 0, "too_close_to_tell": 1}, "on_each_pair's_order": {"agree": 1, "disagree": 0}, "mean_difference": -0.105, "mean_absolute_difference_as_percent_of_the_mean_size": 63.6, "mean_absolute_difference_in_changes_between_members_as_percent_of_their_mean_size": 77.8}}}, {"quantity": "the largest rise on the whole way from the reactants to the products, any desorption included, in eV", "methods_and_checks": [{"for": ["at the two atoms of the upper terrace's last dimer (bare Si and bare Si)"], "about": "Plane-wave PAW DFT on slabs in the DFT code, with no zero-point terms. A learned potential proposed the structures, r²SCAN+rVV10 converged them, and any other method is a single point on those. This sort of step missed our check against measurements. Against 3 measured activation energies of hydrides' and HCl's sticking on Si(001) and Ge(001), with zero-point terms added and the lowest of our mechanisms for each, r²SCAN+rVV10 was off by 0.33 eV on average (98% of their mean size), and too low in each. On the same structures the error was 0.26 eV (77%) in HSE06-D3(BJ), 0.21 eV (62%) in rev-vdW-DF2, 0.19 eV (57%) in RPBE. An apparent activation energy of sticking is only a rough measure of the saddle's energy from the gas. RPBE has no dispersion term, so can put a state that dispersion binds, as it does a large adsorbed molecule, far too high. The methods' agreement is therefore also counted without it. A value “on a cluster” is a hybrid's on the slab, corrected to the named method on a cluster that is cut from it, and so isn't independent of that hybrid's."}, {"for": ["at two neighbouring rebonded atoms at a step's foot (bare Si and bare Si)"], "about": "Plane-wave PAW DFT on slabs in the DFT code, with no zero-point terms. A learned potential proposed the structures, r²SCAN+rVV10 converged them, and any other method is a single point on those. This sort of step missed our check against measurements. Against 3 measured activation energies of hydrides' and HCl's sticking on Si(001) and Ge(001), with zero-point terms added and the lowest of our mechanisms for each, r²SCAN+rVV10 was off by 0.33 eV on average (98% of their mean size), and too low in each. On the same structures the error was 0.26 eV (77%) in HSE06-D3(BJ), 0.21 eV (62%) in rev-vdW-DF2, 0.19 eV (57%) in RPBE. An apparent activation energy of sticking is only a rough measure of the saddle's energy from the gas. RPBE has no dispersion term, so can put a state that dispersion binds, as it does a large adsorbed molecule, far too high. The methods' agreement is therefore also counted without it."}], "members": [{"member": "at the two atoms of the upper terrace's last dimer (bare Si and bare Si)", "r²SCAN+rVV10": 0.21, "CCSD(T) on a cluster": 0.48, "HSE06-D3(BJ)": 0.22, "rev-vdW-DF2": 0.27, "RPBE": 0.31, "ωB97M-V on a cluster": 0.3}, {"member": "at two neighbouring rebonded atoms at a step's foot (bare Si and bare Si)", "r²SCAN+rVV10": 0.12, "HSE06-D3(BJ)": 0.08, "rev-vdW-DF2": 0.0, "RPBE": 0.11}], "agreement": {"margin": 0.03, "all methods but CCSD(T) on a cluster and RPBE and ωB97M-V on a cluster": {"on_each_member's_sign": {"agree": 1, "disagree": 0, "too_close_to_tell": 1}, "on_each_pair's_order": {"agree": 1, "disagree": 0}}, "all methods": {"on_each_member's_sign": {"agree": 1, "disagree": 0, "too_close_to_tell": 1}, "on_each_pair's_order": {"agree": 1, "disagree": 0}}, "HSE06-D3(BJ) against r²SCAN+rVV10": {"on_each_member's_sign": {"agree": 2, "disagree": 0}, "on_each_pair's_order": {"agree": 1, "disagree": 0}, "mean_difference": -0.015, "mean_absolute_difference_as_percent_of_the_mean_size": 15.2, "mean_absolute_difference_in_changes_between_members_as_percent_of_their_mean_size": 55.6}, "rev-vdW-DF2 against r²SCAN+rVV10": {"on_each_member's_sign": {"agree": 1, "disagree": 0, "too_close_to_tell": 1}, "on_each_pair's_order": {"agree": 1, "disagree": 0}, "mean_difference": -0.03, "mean_absolute_difference_as_percent_of_the_mean_size": 54.5, "mean_absolute_difference_in_changes_between_members_as_percent_of_their_mean_size": 200.0}, "RPBE against r²SCAN+rVV10": {"on_each_member's_sign": {"agree": 2, "disagree": 0}, "on_each_pair's_order": {"agree": 1, "disagree": 0}, "mean_difference": 0.045, "mean_absolute_difference_as_percent_of_the_mean_size": 33.3, "mean_absolute_difference_in_changes_between_members_as_percent_of_their_mean_size": 122.2}}}, {"quantity": "the saddle's energy from the gas, in eV", "methods_and_checks": [{"for": ["at the two atoms of the upper terrace's last dimer (bare Si and bare Si)"], "about": "Plane-wave PAW DFT on slabs in the DFT code, with no zero-point terms. A learned potential proposed the structures, r²SCAN+rVV10 converged them, and any other method is a single point on those. This sort of step missed our check against measurements. Against 3 measured activation energies of hydrides' and HCl's sticking on Si(001) and Ge(001), with zero-point terms added and the lowest of our mechanisms for each, r²SCAN+rVV10 was off by 0.33 eV on average (98% of their mean size), and too low in each. On the same structures the error was 0.26 eV (77%) in HSE06-D3(BJ), 0.21 eV (62%) in rev-vdW-DF2, 0.19 eV (57%) in RPBE. An apparent activation energy of sticking is only a rough measure of the saddle's energy from the gas. RPBE has no dispersion term, so can put a state that dispersion binds, as it does a large adsorbed molecule, far too high. The methods' agreement is therefore also counted without it. A value “on a cluster” is a hybrid's on the slab, corrected to the named method on a cluster that is cut from it, and so isn't independent of that hybrid's."}, {"for": ["at two neighbouring rebonded atoms at a step's foot (bare Si and bare Si)"], "about": "Plane-wave PAW DFT on slabs in the DFT code, with no zero-point terms. A learned potential proposed the structures, r²SCAN+rVV10 converged them, and any other method is a single point on those. This sort of step missed our check against measurements. Against 3 measured activation energies of hydrides' and HCl's sticking on Si(001) and Ge(001), with zero-point terms added and the lowest of our mechanisms for each, r²SCAN+rVV10 was off by 0.33 eV on average (98% of their mean size), and too low in each. On the same structures the error was 0.26 eV (77%) in HSE06-D3(BJ), 0.21 eV (62%) in rev-vdW-DF2, 0.19 eV (57%) in RPBE. An apparent activation energy of sticking is only a rough measure of the saddle's energy from the gas. RPBE has no dispersion term, so can put a state that dispersion binds, as it does a large adsorbed molecule, far too high. The methods' agreement is therefore also counted without it."}], "members": [{"member": "at the two atoms of the upper terrace's last dimer (bare Si and bare Si)", "r²SCAN+rVV10": -0.02, "CCSD(T) on a cluster": 0.2, "HSE06-D3(BJ)": -0.12, "rev-vdW-DF2": 0.03, "RPBE": 0.31, "ωB97M-V on a cluster": -0.01}, {"member": "at two neighbouring rebonded atoms at a step's foot (bare Si and bare Si)", "r²SCAN+rVV10": -0.09, "HSE06-D3(BJ)": -0.23, "rev-vdW-DF2": -0.29, "RPBE": 0.09}], "agreement": {"margin": 0.03, "all methods but CCSD(T) on a cluster and RPBE and ωB97M-V on a cluster": {"on_each_member's_sign": {"agree": 1, "disagree": 0, "too_close_to_tell": 1}, "on_each_pair's_order": {"agree": 1, "disagree": 0}}, "all methods": {"on_each_member's_sign": {"agree": 0, "disagree": 2}, "on_each_pair's_order": {"agree": 1, "disagree": 0}}, "HSE06-D3(BJ) against r²SCAN+rVV10": {"on_each_member's_sign": {"agree": 1, "disagree": 0, "too_close_to_tell": 1}, "on_each_pair's_order": {"agree": 1, "disagree": 0}, "mean_difference": -0.12, "mean_absolute_difference_as_percent_of_the_mean_size": 218.2, "mean_absolute_difference_in_changes_between_members_as_percent_of_their_mean_size": 57.1}, "rev-vdW-DF2 against r²SCAN+rVV10": {"on_each_member's_sign": {"agree": 1, "disagree": 0, "too_close_to_tell": 1}, "on_each_pair's_order": {"agree": 1, "disagree": 0}, "mean_difference": -0.075, "mean_absolute_difference_as_percent_of_the_mean_size": 227.3, "mean_absolute_difference_in_changes_between_members_as_percent_of_their_mean_size": 357.1}, "RPBE against r²SCAN+rVV10": {"on_each_member's_sign": {"agree": 0, "disagree": 1, "too_close_to_tell": 1}, "on_each_pair's_order": {"agree": 1, "disagree": 0}, "mean_difference": 0.255, "mean_absolute_difference_as_percent_of_the_mean_size": 463.6, "mean_absolute_difference_in_changes_between_members_as_percent_of_their_mean_size": 214.3}}}, {"quantity": "the adsorption energy, in eV", "methods_and_checks": [{"for": ["at the two atoms of the upper terrace's last dimer (bare Si and bare Si)"], "about": "Plane-wave PAW DFT on slabs in the DFT code, with no zero-point terms. A learned potential proposed the structures, r²SCAN+rVV10 converged them, and any other method is a single point on those. This sort of step missed our check against measurements. Against 3 measured activation energies of hydrides' and HCl's sticking on Si(001) and Ge(001), with zero-point terms added and the lowest of our mechanisms for each, r²SCAN+rVV10 was off by 0.33 eV on average (98% of their mean size), and too low in each. On the same structures the error was 0.26 eV (77%) in HSE06-D3(BJ), 0.21 eV (62%) in rev-vdW-DF2, 0.19 eV (57%) in RPBE. An apparent activation energy of sticking is only a rough measure of the saddle's energy from the gas. RPBE has no dispersion term, so can put a state that dispersion binds, as it does a large adsorbed molecule, far too high. The methods' agreement is therefore also counted without it. A value “on a cluster” is a hybrid's on the slab, corrected to the named method on a cluster that is cut from it, and so isn't independent of that hybrid's."}, {"for": ["at two neighbouring rebonded atoms at a step's foot (bare Si and bare Si)"], "about": "Plane-wave PAW DFT on slabs in the DFT code, with no zero-point terms. A learned potential proposed the structures, r²SCAN+rVV10 converged them, and any other method is a single point on those. This sort of step missed our check against measurements. Against 3 measured activation energies of hydrides' and HCl's sticking on Si(001) and Ge(001), with zero-point terms added and the lowest of our mechanisms for each, r²SCAN+rVV10 was off by 0.33 eV on average (98% of their mean size), and too low in each. On the same structures the error was 0.26 eV (77%) in HSE06-D3(BJ), 0.21 eV (62%) in rev-vdW-DF2, 0.19 eV (57%) in RPBE. An apparent activation energy of sticking is only a rough measure of the saddle's energy from the gas. RPBE has no dispersion term, so can put a state that dispersion binds, as it does a large adsorbed molecule, far too high. The methods' agreement is therefore also counted without it."}], "members": [{"member": "at the two atoms of the upper terrace's last dimer (bare Si and bare Si)", "r²SCAN+rVV10": -0.23, "CCSD(T) on a cluster": -0.28, "HSE06-D3(BJ)": -0.34, "rev-vdW-DF2": -0.24, "RPBE": 0.17, "ωB97M-V on a cluster": -0.31}, {"member": "at two neighbouring rebonded atoms at a step's foot (bare Si and bare Si)", "r²SCAN+rVV10": -0.21, "HSE06-D3(BJ)": -0.31, "rev-vdW-DF2": -0.23, "RPBE": 0.11}], "agreement": {"margin": 0.03, "all methods but CCSD(T) on a cluster and RPBE and ωB97M-V on a cluster": {"on_each_member's_sign": {"agree": 2, "disagree": 0}, "on_each_pair's_order": {"agree": 0, "disagree": 0, "too_close_to_tell": 1}}, "all methods": {"on_each_member's_sign": {"agree": 0, "disagree": 2}, "on_each_pair's_order": {"agree": 0, "disagree": 0, "too_close_to_tell": 1}}, "HSE06-D3(BJ) against r²SCAN+rVV10": {"on_each_member's_sign": {"agree": 2, "disagree": 0}, "on_each_pair's_order": {"agree": 0, "disagree": 0, "too_close_to_tell": 1}, "mean_difference": -0.105, "mean_absolute_difference_as_percent_of_the_mean_size": 47.7, "mean_absolute_difference_in_changes_between_members_as_percent_of_their_mean_size": null}, "rev-vdW-DF2 against r²SCAN+rVV10": {"on_each_member's_sign": {"agree": 2, "disagree": 0}, "on_each_pair's_order": {"agree": 0, "disagree": 0, "too_close_to_tell": 1}, "mean_difference": -0.015, "mean_absolute_difference_as_percent_of_the_mean_size": 6.8, "mean_absolute_difference_in_changes_between_members_as_percent_of_their_mean_size": null}, "RPBE against r²SCAN+rVV10": {"on_each_member's_sign": {"agree": 0, "disagree": 2}, "on_each_pair's_order": {"agree": 0, "disagree": 0, "too_close_to_tell": 1}, "mean_difference": 0.36, "mean_absolute_difference_as_percent_of_the_mean_size": 163.6, "mean_absolute_difference_in_changes_between_members_as_percent_of_their_mean_size": null}}}, {"quantity": "the reaction energy, in eV", "methods_and_checks": [{"for": ["at the two atoms of the upper terrace's last dimer (bare Si and bare Si)"], "about": "Plane-wave PAW DFT on slabs in the DFT code, with no zero-point terms. A learned potential proposed the structures, r²SCAN+rVV10 converged them, and any other method is a single point on those. This sort of step missed our check against measurements. Against 3 measured activation energies of hydrides' and HCl's sticking on Si(001) and Ge(001), with zero-point terms added and the lowest of our mechanisms for each, r²SCAN+rVV10 was off by 0.33 eV on average (98% of their mean size), and too low in each. On the same structures the error was 0.26 eV (77%) in HSE06-D3(BJ), 0.21 eV (62%) in rev-vdW-DF2, 0.19 eV (57%) in RPBE. An apparent activation energy of sticking is only a rough measure of the saddle's energy from the gas. RPBE has no dispersion term, so can put a state that dispersion binds, as it does a large adsorbed molecule, far too high. The methods' agreement is therefore also counted without it. A value “on a cluster” is a hybrid's on the slab, corrected to the named method on a cluster that is cut from it, and so isn't independent of that hybrid's."}, {"for": ["at two neighbouring rebonded atoms at a step's foot (bare Si and bare Si)"], "about": "Plane-wave PAW DFT on slabs in the DFT code, with no zero-point terms. A learned potential proposed the structures, r²SCAN+rVV10 converged them, and any other method is a single point on those. This sort of step missed our check against measurements. Against 3 measured activation energies of hydrides' and HCl's sticking on Si(001) and Ge(001), with zero-point terms added and the lowest of our mechanisms for each, r²SCAN+rVV10 was off by 0.33 eV on average (98% of their mean size), and too low in each. On the same structures the error was 0.26 eV (77%) in HSE06-D3(BJ), 0.21 eV (62%) in rev-vdW-DF2, 0.19 eV (57%) in RPBE. An apparent activation energy of sticking is only a rough measure of the saddle's energy from the gas. RPBE has no dispersion term, so can put a state that dispersion binds, as it does a large adsorbed molecule, far too high. The methods' agreement is therefore also counted without it."}], "members": [{"member": "at the two atoms of the upper terrace's last dimer (bare Si and bare Si)", "r²SCAN+rVV10": -2.25, "CCSD(T) on a cluster": -2.17, "HSE06-D3(BJ)": -2.34, "rev-vdW-DF2": -2.07, "RPBE": -1.81, "ωB97M-V on a cluster": -2.33}, {"member": "at two neighbouring rebonded atoms at a step's foot (bare Si and bare Si)", "r²SCAN+rVV10": -2.49, "HSE06-D3(BJ)": -2.62, "rev-vdW-DF2": -2.47, "RPBE": -2.1}], "agreement": {"margin": 0.03, "all methods but CCSD(T) on a cluster and RPBE and ωB97M-V on a cluster": {"on_each_member's_sign": {"agree": 2, "disagree": 0}, "on_each_pair's_order": {"agree": 1, "disagree": 0}}, "all methods": {"on_each_member's_sign": {"agree": 2, "disagree": 0}, "on_each_pair's_order": {"agree": 1, "disagree": 0}}, "HSE06-D3(BJ) against r²SCAN+rVV10": {"on_each_member's_sign": {"agree": 2, "disagree": 0}, "on_each_pair's_order": {"agree": 1, "disagree": 0}, "mean_difference": -0.11, "mean_absolute_difference_as_percent_of_the_mean_size": 4.6, "mean_absolute_difference_in_changes_between_members_as_percent_of_their_mean_size": 16.7}, "rev-vdW-DF2 against r²SCAN+rVV10": {"on_each_member's_sign": {"agree": 2, "disagree": 0}, "on_each_pair's_order": {"agree": 1, "disagree": 0}, "mean_difference": 0.1, "mean_absolute_difference_as_percent_of_the_mean_size": 4.2, "mean_absolute_difference_in_changes_between_members_as_percent_of_their_mean_size": 66.7}, "RPBE against r²SCAN+rVV10": {"on_each_member's_sign": {"agree": 2, "disagree": 0}, "on_each_pair's_order": {"agree": 1, "disagree": 0}, "mean_difference": 0.415, "mean_absolute_difference_as_percent_of_the_mean_size": 17.5, "mean_absolute_difference_in_changes_between_members_as_percent_of_their_mean_size": 20.8}}}]}